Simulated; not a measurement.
{"formula": "MgMnInO4", "space_group": "P4_122", "property": "lattice thermal conductivity", "of": {"temperature_K": 600}, "method": {"name": "the phonons' Boltzmann equation with three-phonon, four-phonon and isotope scattering but none by spins, and wave-like tunnelling between branches, on forces from r²SCAN+U", "program": "The DFT code, phono3py 4.13 and FourPhonon 1.3, with our own scripts for the force constants", "known_error": "In our test of r²SCAN near 300 K on 44 crystals that are bonded in three dimensions, it lay typically 13% above single crystals' measured values and 50% above polycrystals', and one in ten was off by a factor of 2. None of those was a metal or a magnet, or held hydrogen."}, "notes": ["The crystal is taken as perfectly ordered, and any mixing of its elements on one kind of site, as in a solid solution, would usually lower the conductivity, and greatly if their masses differ widely.", "The conductivity is a mean over directions, for the perfect lattice as it is at 0 K, whether or not that survives to this temperature.", "The force constants were fitted to the forces in 26 randomly displaced supercells, with Born charges found by perturbation theory with PBEsol+U, on the crystal as relaxed in that, with a U of 3.9 eV on Mn.", "The forces are those of the antiferromagnetic state that was calculated, at 0 K. Heat that the spins carry is left out, and so is their scattering of phonons. That scattering would lower the lattice's part, above all where the spins are disordered. In our test at 300 K, MnF₂, MnO and MnTe, and NiO and Fe₂O₃ with a U, came out at 0.7 to 1.4 times their measured conductivities, but Cr₂O₃ at 3.4 times.", "The strongest bonds set the cubic forces' share, which says little of a loosely held atom.", "The carriers' medians are weighted by the heat that each mode carries, and that of the free path needn't be the product of the other two. These medians follow whichever modes still carry the heat, so more scattering can raise them.", "Branches are counted from the lowest at each wavevector.", "The phonons' mesh has 245 wavevectors, and a listed mode's share of the heat is that of all its equivalent wavevectors together. The modes nearest Γ also stand for the longer waves that the mesh misses, so their shares, and those of the lowest frequencies, depend on the mesh.", "Tunnelling between branches is in the conductivity, and is left out of the shares of the heat and of the medians.", "An element's sites are numbered in the order in which the structure lists them.", "The heat capacity and the diffusivity too are the vibrations' alone.", "Wavevectors q are in the reciprocal axes of the conventional cell.", "The remaining notes are on the crystal's structure and ground state.", "In our tests on oxides, the gap in r²SCAN with a U missed measured ones by 0.5 eV on average, and was about as often too wide as too narrow.", "r²SCAN+U can choose the wrong magnetic order, or give one to a crystal that really has none."], "structure": {"cell": {"a": 5.961, "c": 9.115}, "sites": [["Mg", "4a", 0, 0.2462, 0], ["Mn", "4b", 0.5, 0.2441, 0], ["In", "4c", 0.2564, 0.2564, 0.375], ["O", "8d", 0.0208, 0.2599, 0.7621], ["O", "8d", 0.2606, 0.4674, 0.9911]], "relaxed_in": "r²SCAN+U (U = 1.7 eV on Mn)", "starting_structure": "a calculated one from the Open Quantum Materials Database"}, "values": {"conductivity_W_per_m_K": 6.9, "conductivity_by_axis_W_per_m_K": {"a": 7.3, "b": 7.3, "c": 6.0}, "isotopically_pure_conductivity_W_per_m_K": 6.9, "conductivity_in_100_nm_grains_W_per_m_K": 4.7, "conductivity_by_axis_within_one_100_nm_grain_W_per_m_K": {"a": 5.2, "b": 5.2, "c": 3.8}, "frequency_below_which_heat_is_carried_in_100_nm_grains_cm-1": {"50%": 81, "90%": 228}, "percent_of_heat_by_the_lowest_three_branches_in_100_nm_grains": 63, "lattice_thermal_diffusivity_mm2_per_s": 2.1, "isochoric_heat_capacity_MJ_per_m3_K": 3.32, "heat_carriers": {"median_free_path_nm": 42, "median_speed_km_per_s": 3.5, "median_lifetime_ps": 10.0, "percent_of_heat_capacity_that_carries_half_the_heat": 0.53}, "frequency_below_which_heat_is_carried_cm-1": {"50%": 65, "90%": 179}, "percent_of_heat_by_frequency_cm-1": {"0 to 50": 30, "50 to 100": 46, "100 to 150": 10, "150 to 200": 6, "200 to 250": 3, "250 to 300": 1, "over 300": 4}, "percent_of_heat_by_branch": {"1": 23, "2": 32, "3": 20, "4": 4, "5": 3, "6": 2, "7 to 84": 16}, "modes_that_carry_the_most_heat": [{"branch": 2, "at": "q = (1/7, 0, 0)", "equivalent_wavevectors": 4, "frequency_cm-1": 31, "speed_km_per_s": 3.9, "lifetime_ps": 78, "percent_of_heat": 7.8}, {"branch": 3, "at": "q = (1/7, 0, 0)", "equivalent_wavevectors": 4, "frequency_cm-1": 56, "speed_km_per_s": 6.8, "lifetime_ps": 16, "percent_of_heat": 5.0}, {"branch": 2, "at": "q = (0, 0, 1/5)", "equivalent_wavevectors": 2, "frequency_cm-1": 28, "speed_km_per_s": 3.8, "lifetime_ps": 93, "percent_of_heat": 4.0}, {"branch": 1, "at": "q = (0, 0, 1/5)", "equivalent_wavevectors": 2, "frequency_cm-1": 28, "speed_km_per_s": 3.8, "lifetime_ps": 94, "percent_of_heat": 4.0}, {"branch": 2, "at": "q = (1/7, 1/7, 1/5)", "equivalent_wavevectors": 8, "frequency_cm-1": 56, "speed_km_per_s": 3.9, "lifetime_ps": 26, "percent_of_heat": 3.9}, {"branch": 3, "at": "q = (1/7, 0, 1/5)", "equivalent_wavevectors": 8, "frequency_cm-1": 75, "speed_km_per_s": 6.5, "lifetime_ps": 7.3, "percent_of_heat": 3.4}, {"branch": 1, "at": "q = (1/7, 0, 1/5)", "equivalent_wavevectors": 8, "frequency_cm-1": 33, "speed_km_per_s": 3.3, "lifetime_ps": 24, "percent_of_heat": 2.9}, {"branch": 1, "at": "q = (1/7, 1/7, 0)", "equivalent_wavevectors": 4, "frequency_cm-1": 43, "speed_km_per_s": 3.7, "lifetime_ps": 36, "percent_of_heat": 2.8}], "heat_capacity_weighted_anharmonic_linewidth_percent_of_frequency": 3.5, "cubic_forces_at_classical_thermal_displacements_percent_of_harmonic": 23, "four_phonon_percent_of_heat_carrying_phonons_scattering": 7, "tunnelling_percent_of_conductivity": 13}, "ground_state": {"method": "r²SCAN+U", "program": "dft", "energy_above_hull_meV_per_atom": 35, "magnetic_order": "antiferromagnetic"}, "notes_on_the_results": {"notes": ["The conductivity would be 7% higher without four-phonon scattering, and unchanged in the relaxation-time approximation.", "Our own correction for the longest sound waves, which phono3py's mesh samples poorly, gives 15% of the conductivity.", "The grains' walls are taken to scatter every phonon. The conductivity in grains includes 0.90 W/(m K) of tunnelling, which was calculated again with the walls' scattering added to the modes' widths. The values by axis within one grain include tunnelling.", "Tunnelling isn't calculated again for the mean values without four-phonon scattering and with one isotope of each element, but is held at 0.89 W/(m K).", "By the fitted force constants, the lowest optical mode at Γ is 99 cm⁻¹, moving the atoms mostly perpendicular to c, with 69% of its kinetic energy on In, 15% on Mn and 13% on O; and the lowest mode of the waves that double the cell, at Z, is 67 cm⁻¹, moving the atoms mostly perpendicular to c, with 51% of its kinetic energy on In, 21% on O (11% on O2 and 11% on O1) and 20% on Mn. A mode can be low because its atoms are heavy, so these shares needn't show which atom is held most loosely.", "A separate calculation of its harmonic spectrum, by frozen waves, found no imaginary mode at its own wavevectors."]}, "run_times": {"this_property": ["Drawing of randomly displaced supercells: 4 s on 4 vCPUs (AMD EPYC).", "r²SCAN+U single point, 30 runs (spin-polarised): from 72 s (280 atoms, 2 k-points) to 12 min (280 atoms, 2×2×2 k-mesh) on 16 vCPUs, summing to 2.0 h.", "PBEsol+U single point, 3 runs (56 atoms, spin-polarised): from 9 s to 21 s (both of those: 3×3×3 k-mesh) on 16 vCPUs, summing to 46 s.", "PBEsol+U search for the lowest filling of the orbitals (56 atoms, 4 k-points, spin-polarised, light settings): 26 s on 4 vCPUs (Intel Xeon).", "PBEsol+U relaxation (56 atoms, 3×3×3 k-mesh, spin-polarised, 4 steps): 28 s on 16 vCPUs (Intel Xeon).", "PBEsol+U single point with band energies, 2 runs (56 atoms, 64 k-points, spin-polarised): 33 s (bands at 23 k-points) and 92 s (bands at 52 k-points) on 16 vCPUs.", "PBEsol+U DFPT permittivity and Born charges with their ground state (56 atoms, 36 k-points, further k-points of its own for the field's response, spin-polarised): 62 s on 16 vCPUs (AMD EPYC).", "phono3py and FourPhonon, phonon Boltzmann transport with three-phonon scattering and randomly sampled four-phonon processes, after a fit of force constants to given forces (28 atoms, 245 three-phonon q-points): 4.2 min on 16 vCPUs (Intel Xeon).", "Together these used 35 vCPU-hours."]}}